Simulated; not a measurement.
{"title": "the first reaction of F₂ near the Ge–Ge back bond of (*Ge)₂GeF₂, on Ge(111), with one H on each top Ge atom (after 1 HF)", "sort": "an etchant's first reaction at a bond", "process": "chemical etching, by neutral molecules or atoms in a vacuum, with no ions, light or solvent", "equation": "the surface + F₂(g) → F (on a further Ge48) + F (on its neighbour Ge40 and the site's own Ge46), with the surface's Ge40–Ge46 (the named bond) parted", "notation": "A star marks an atom that is bound to the rest of the solid, a dot a dangling bond, and (g) one molecule or atom in the gas.", "surface": "Ge(111), with one H on each top Ge atom. On the reacting Ge atom, F took the place of H. The surface had already been through (*Ge)₃GeF + HF(g) → (*Ge)₂GeF₂ + *GeH. Each earlier step gave the lowest such product that a search found, whatever its barrier.", "molecules": ["F₂, fluorine"], "method": {"slab": "The slab was cut from the bulk crystal, with 3 bilayers and an H-capped back. The lowest bilayer and its H are held. For this record DFT relaxed all but the 27 held atoms of the slab's 74 (Ge₅₄H₁₈F₂), in a periodic cell of 12.00 by 12.00 Å at 120° (1.25 nm²) that is 27.5 Å high. The cell's sides and the held atoms' places were set beforehand, with our DFT code, another plane-wave PAW code.", "dft": "Plane-wave PAW DFT in VASP 6.6.1, with a cutoff of 500 eV, a 2×2 mesh of k-points shifted from Γ by 0.5 and 0.5 of a step, Gaussian smearing of 0.01 eV and a dipole correction. Each gas is one molecule in a box, at the same cutoff. The PAW datasets are VASP's F_GW_new, Ge_GW, Ge_d and H_GW, whose projectors are applied in real space on slabs. Of an element's two, the one with the d shell as valence is for its atoms in the bonds that the search named, those that leave, those bound to N, O or F before the step, and a gas's. Structures were converged on r²SCAN+rVV10's own forces, to 0.045 eV/Å unless a doubt says otherwise, by our optimiser, in which a learned potential only chooses the next point. Each energy is then a single point from a fresh start, with its total moment held at a whole number. Where a closed shell on a slab had orbitals that polarise easily, or a narrow gap, a start with opposed moments was tried too, and a triplet if that won, if the gap was narrow or, in r²SCAN+rVV10, if one atom had filled and empty levels close together. A molecule with a small gap was tried at other total moments. Other methods began from r²SCAN+rVV10's moments, and on a slab kept an open shell's total. The lowest state is given, and that search can miss a lower one. The values in HSE06-D3(BJ), rev-vdW-DF2 and RPBE are such single points on r²SCAN+rVV10's structures, and not those methods' own minima or saddles. RPBE has no dispersion term, so can put a state that dispersion binds, as it does a large adsorbed molecule, far too high. Short launches in RPBE start each run, seed its spins, and print the charges of r²SCAN+rVV10's orbitals, which they then hold still. Their energies and forces, of which VASP can warn, aren't used. HSE06's exact exchange is on VASP's coarser grid (PRECFOCK = Fast), which by an estimate puts about 1% of such cases off by 0.02 to 0.05 eV, or over 10% of a small value.", "search": "Paths were searched with the potential PET-MAD (PET-MAD-S 1.6, learned from r²SCAN without spin), with D3(BJ) added. From 5 choices of reacting atoms it relaxed 80 poses with the bonds half made, tried to climb from 16 of them to saddles, and drove the bonds from 10 other starts, and found 10 paths, repeats included. The choices were of these sorts: end on; side on. One of the lowest paths was then tried in DFT. A lower path, or another reaction altogether, may exist. Any barrier between the gas and the path's start wasn't searched for in DFT. Beside those counts, a second search from 40 new starts, with another learned potential, offered DFT no further path. Paths that begin after some other reaction were refused.", "zero_point_terms": "They are harmonic, from the vibrations of 7 atoms at and around the reacting bonds, with all the others held. DFT's are from central differences of 0.03 Å, which soften the turning of an X–H, so that a free H₂'s or HF's reads up to about 200i cm⁻¹. "}, "known_errors": ["Where 17 saddles from the same search were set against experiments, mostly for small molecules on silicon and metals, r²SCAN+rVV10's energy from the gas was off by 0.38 eV on average (70% of their mean size), and too low in 16. Against seven measured activation energies of eliminations from silanes, halodisilanes and germanes in the gas, r²SCAN+rVV10 with zero-point terms was off by 0.18 eV on average (8%), and missed our mark on the changes between like reactions (0.28 eV off, or about 100% of their mean size). On those molecules ωB97M-V (7%) and CCSD(T) (5%) met our marks. The highest step of one atom's removal didn't predict the measured activation energies of eight whole etches of Si and SiO₂, and missed our mark. Three of those, all by halogens or their atoms, had a stage for which no path to a stable product was found, and the other five were off by 0.8 eV on average (about 80%). These checks, and any counts of repeated searches, are from calculations in our DFT code, another code. The quickest 26 of 28 steps that were searched afresh in both codes had the same sort of outcome, though in one a search found only a part of the path. Their r²SCAN+rVV10 barriers and other energies differed by a mean 0.018 eV (under 2%), and by at most 0.05 eV but for two reaction energies (0.13 and 0.28 eV), whose searches probably found different products. The other 2 weren't compared.", "In a random 44 steps with a whole barrier, a harder search from another seed moved that by a mean 0.04 eV (3%), and lowered no highest saddle by over 0.05 eV, but in two it found only a barrier 0.3 or 0.5 eV (5 or 48%) higher. Of eight with a partial or stray path, it lowered one by 1.05 eV (75% of those barriers' mean). Of 11 with no barrier, it gave a saddle in one. ", "Energies are electronic ones, extrapolated to no smearing, with no zero-point, thermal or entropy terms and no spin–orbit coupling. They hold for this slab and coverage, and the slab's size wasn't varied for this case.", "A surface that earlier steps prepared may not be in its lowest form. ", "Only this bond was searched, so the etchant may react more easily at another. "], "doubts": ["Some of these results are doubtful; see the notes after them."], "reacting_bonds": {"mechanism_searched": "A search for the cleavage of just this bond found no path from the whole etchant and surface. So this one asked only for one F–F bond's parting beside it, and the equation tells what followed.", "how_the_search_began": "end on", "bonds_to_break": ["F75–F76"], "pairs_that_the_search_drew_together": ["Ge46–F75"]}, "outcome": "No barrier was found along this path. DFT followed it downhill to the reacted state. It starts 0.16 eV below the reactants apart, with the gas's nearest atom 2.4 Å from one of the surface's. That took a rough scan of the bonds' lengths out of a shallow minimum, which rose by no more than 0.02 eV.", "values": [{"quantity": "barrier from the path's start to its end", "definition": "No saddle was found, in r²SCAN+rVV10. The other methods didn't test that.", "eV": {"r²SCAN+rVV10": 0.0}}, {"quantity": "adsorption energy", "definition": "The energy of the path's start less that of the reactants apart. It's negative where the gas binds, before it reacts. Only places near the reacting sites were searched.", "eV": {"r²SCAN+rVV10": -0.16, "HSE06-D3(BJ)": -0.05, "rev-vdW-DF2": -0.14, "RPBE": 0.04}, "agreement": "The slab's 3 methods with dispersion agree on the sign, and span 0.11 eV, or 69% of r²SCAN+rVV10's value. RPBE, without dispersion, has the opposite sign to r²SCAN+rVV10.", "zero_point_term_to_add_eV": {"r²SCAN+rVV10": 0.01}}, {"quantity": "reaction energy", "definition": "The energy of the path's end less that of the reactants apart. It's negative where the step releases energy. The product is the minimum in which this path ends, and may not be the lowest.", "eV": {"r²SCAN+rVV10": -4.56, "HSE06-D3(BJ)": -4.24, "rev-vdW-DF2": -4.43, "RPBE": -3.8}, "agreement": "The slab's 3 methods with dispersion agree on the sign, and span 0.32 eV, or 7% of r²SCAN+rVV10's value. RPBE, without dispersion, has the same sign as r²SCAN+rVV10.", "zero_point_term_to_add_eV": {"r²SCAN+rVV10": 0.05}}], "notes": ["HSE06-D3(BJ)'s values, and any that build on them, are less sure for the path's start, where r²SCAN+rVV10's gap is under 0.3 eV, since exact exchange on so few k-points can open a false gap."], "states": {"about": "All of these are r²SCAN+rVV10's, unless a key names another method. An atom's number is its place in the cell, and a bonded neighbour is any atom within about 1.3 times the sum of the covalent radii, which at a saddle can be a mere contact. Energies count from the surface before the step, with any arriving gas far away. A slab's gap and edges are those of the whole thin slab at its k-points, surface states and underside included, so they aren't the material's own. Those points omit Γ, so they can overstate even the slab's gap, and serve only to compare states. Where a molecule has no bound empty level, its LUMO is a state of its box. The dipole is the whole cell's, and is positive where its positive end is on top. Bader's charges are left out where their basins were doubtful, and on a slab with covalent bonds between like atoms, where their signs can mislead. Hirshfeld's are on another scale, and are usually several times smaller. ", "in_order": [{"state": "the surface before the step", "is": "a minimum", "bonded_neighbours_Å": {"Ge46": "F73 1.76, F72 1.78, Ge40 2.45, Ge37 2.45"}, "hirshfeld_charges_e": {"Ge46": 0.32}, "gap_eV": {"r²SCAN+rVV10": 1.55, "HSE06-D3(BJ)": 1.89}, "band_edges_from_the_vacuum_eV": {"r²SCAN+rVV10": {"highest_filled": -5.2, "lowest_empty": -3.65}, "HSE06-D3(BJ)": {"highest_filled": -5.38, "lowest_empty": -3.49}}, "dipole_e_Å": -0.34}, {"state": "the arriving gas", "is": "a molecule of F₂", "lengths_Å": {"F75–F76": 1.4}, "bonded_neighbours_Å": {"F75": "F76 1.40", "F76": "F75 1.40"}, "hirshfeld_charges_e": {"F75": 0.0, "F76": 0.0}, "homo_lumo_gap_eV": {"r²SCAN+rVV10": 4.66, "HSE06-D3(BJ)": 7.13}}, {"state": "the path's start", "is": "a minimum", "energy_eV": -0.16, "lengths_Å": {"F75–F76": 1.42, "Ge46–F75": 3.24}, "bonded_neighbours_Å": {"Ge46": "F73 1.76, F72 1.79, Ge37 2.45, Ge40 2.45", "F75": "F76 1.42", "F76": "F75 1.42"}, "hirshfeld_charges_e": {"Ge46": 0.31, "F75": 0.02, "F76": -0.01}, "gap_eV": {"r²SCAN+rVV10": 0.16, "HSE06-D3(BJ)": 1.28}, "dipole_e_Å": -0.39}, {"state": "the path's end", "is": "a minimum", "energy_eV": -4.56, "lengths_Å": {"F75–F76": 2.55, "Ge46–F75": 1.84}, "bonded_neighbours_Å": {"Ge46": "F73 1.73, F72 1.74, F75 1.84, Ge37 2.42", "F75": "Ge46 1.84, Ge40 1.98", "F76": "Ge48 1.82"}, "hirshfeld_charges_e": {"Ge46": 0.47, "F75": -0.12, "F76": -0.27}, "gap_eV": {"r²SCAN+rVV10": 1.42, "HSE06-D3(BJ)": 1.75}, "dipole_e_Å": -0.51, "other_bonds_since_the_reactants": "Ge40–F75 and Ge48–F76 formed, and Ge40–Ge46 parted"}]}, "structures": {"about": "Positions in Å of the reacting groups and the atoms that hold them, with the vacuum along +z. The minima and saddles are r²SCAN+rVV10's. The slab is periodic in its plane, so two bonded atoms may be printed a cell apart.", "the path's start": "Ge37 1.93 8.19 14.13; Ge40 6.08 8.19 14.15; Ge46 4.00 7.61 15.30; Ge48 6.00 3.54 14.83; F72 3.97 8.85 16.58; F73 3.98 6.25 16.41; F75 5.74 8.16 17.98; F76 6.80 7.68 18.78", "the path's end": "Ge37 1.75 8.40 14.03; Ge40 6.38 8.32 13.99; Ge46 3.35 7.58 15.65; Ge48 5.95 4.08 15.36; F72 3.76 8.77 16.85; F73 3.05 6.21 16.67; F75 5.10 7.33 15.13; F76 6.12 5.46 16.53"}, "notes_on_the_results": {"doubts": ["By the path's end, Ge40–Ge46 parted too. The search didn't ask for that, and the energies include it."]}, "run_times": ["r²SCAN+rVV10 relaxation in VASP, with the learned potential PET-MAD choosing the steps (72 atoms): 2,576 s on 16 vCPUs (AMD EPYC).", "r²SCAN+rVV10 single point in VASP, after a rough start in RPBE, 10 runs (72 to 76 atoms): 229 to 11,998 s each on 32 vCPUs (AMD EPYC, Intel Xeon).", "search for the lowest product with the learned potential PET-MAD and D3(BJ), 2 runs (74 to 76 atoms): 142 to 232 s each on 16 vCPUs (AMD EPYC).", "r²SCAN+rVV10 relaxation in VASP, with the learned potential PET-MAD choosing the steps, 7 runs (72 to 76 atoms): 338 to 579 s each on 32 vCPUs (AMD EPYC, Intel Xeon).", "r²SCAN+rVV10 relaxation of a molecule in VASP, with the learned potential PET-MAD choosing the steps, 2 runs (2 atoms): 112 to 123 s each on 8 vCPUs (AMD EPYC).", "r²SCAN+rVV10 single point of a molecule in VASP, after a rough start in RPBE, 2 runs (2 atoms): 94 to 95 s each on 8 vCPUs (AMD EPYC).", "relaxations with the learned potential PET-MAD and D3(BJ) (74 atoms): 155 s on 8 vCPUs (AMD EPYC).", "search for the step's paths with the learned potential PET-MAD and D3(BJ), 2 runs (76 atoms): 513 to 3,822 s each on 16 vCPUs (AMD EPYC).", "starts for a second search with the learned potential PET-MAD and D3(BJ), 2 runs (76 atoms): 226 to 239 s each on 8 vCPUs (AMD EPYC).", "searches for saddles and their ends with a learned potential, and not DFT, 2 runs (76 atoms): 191 to 355 s each on one shared H100.", "rev-vdW-DF2 single point of a molecule in VASP, after a rough start in RPBE (2 atoms): 82 s on 8 vCPUs (AMD EPYC).", "RPBE single point of a molecule in VASP, after a rough start in RPBE (2 atoms): 48 s on 8 vCPUs (AMD EPYC).", "HSE06-D3(BJ) single point of a molecule in VASP, after a rough start in RPBE (2 atoms): 30 s on 8 vCPUs (AMD EPYC).", "rev-vdW-DF2 single point in VASP, after a rough start in RPBE, 6 runs (74 to 76 atoms): 218 to 5,624 s each on 16 vCPUs (AMD EPYC, Intel Xeon).", "RPBE single point in VASP, after a rough start in RPBE, 6 runs (74 to 76 atoms): 163 to 5,614 s each on 16 vCPUs (AMD EPYC, Intel Xeon).", "HSE06-D3(BJ) single point in VASP, after a rough start in RPBE, 6 runs (74 to 76 atoms): 774 to 1,516 s each on 32 vCPUs (AMD EPYC, Intel Xeon).", "r²SCAN+rVV10 force constants by finite differences in VASP, 5 runs (74 to 76 atoms): 3,957 to 11,622 s each on 32 vCPUs (AMD EPYC, Intel Xeon).", "r²SCAN+rVV10 force constants by finite differences in VASP (2 atoms): 323 s on 8 vCPUs (AMD EPYC).", "r²SCAN+rVV10 search for saddles and their ends in VASP, with the learned potential PET-MAD choosing the steps (76 atoms): 25,815 s on 32 vCPUs (Intel Xeon).", "search for open lines to the bond with the learned potential PET-MAD and D3(BJ) (76 atoms): 300 s on 16 vCPUs (Intel Xeon).", "search for an intact product with the learned potential PET-MAD and D3(BJ) (76 atoms): 288 s on 16 vCPUs (Intel Xeon)."]}